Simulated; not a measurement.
{"formula": "Zr3Ni3Sb4", "space_group": "I-43d", "property": "Seebeck coefficient against doping and temperature", "of": {"carriers": "holes"}, "method": {"name": "Boltzmann equation at a constant relaxation time, on HSE06's bands with spin–orbit coupling, as our own script fitted them to its levels and r²SCAN's", "program": "The DFT code and BoltzTraP2 26.3.1", "known_error": "In our tests on 16 doped crystals with gaps under 1 eV in r²SCAN, it missed 66 measured coefficients by 20 μV/K in the median, and nine in ten by under 70."}, "notes": ["BoltzTraP2 interpolated the bands from 84 k-points that symmetry leaves distinct, and misses further points near the edges by about 2 meV.", "In an intermetallic compound of a transition metal, HSE06 can make the gap far too wide.", "The undoped values hang on the gap, and the coefficient above all on the assumption that electrons and holes have the same relaxation time. At 300 K they hold only for a perfect crystal, since a real one's defects can outnumber so few carriers. At 300 K the coefficient can be tens of μV/K off, since the sums count no state over 18 kT from the Fermi level.", "Each mass is that of one parabolic band with as many holes and the same conductivity or Seebeck coefficient. Those are of the holes alone, and count the undoped crystal's own among them.", "While one sign of carrier conducts, the coefficient depends on how the relaxation time changes with energy, and not on its length. The second set of values has scattering in proportion to the density of states, which in doped crystals missed measurements by more, nearly always falling short, and sometimes had the wrong sign.", "The highest power factor is sought among the dopings of 10¹⁷ to 10²¹ per cm³ that give the coefficient the carriers' own sign, and leave the Fermi level within 0.5 eV of the gap.", "Doping only moves the Fermi level in the static crystal's bands, which is crude at 10²¹ per cm³. Phonon drag and polarons are left out, and whether the crystal can be so doped or so heated isn't calculated."], "caution": "Some of these results are doubtful; see the notes after them.", "values": {"net_doping_per_cm3": [1e+18, 1e+19, 1e+20, 1e+21], "seebeck_coefficient_microvolt_per_K": {"300 K": [622, 424, 234, 82], "600 K": [179, 502, 320, 138], "900 K": [-138, 83, 346, 168]}, "seebeck_coefficient_with_scattering_by_density_of_states_microvolt_per_K": {"300 K": [549, 352, 170, 44], "600 K": [-420, 326, 261, 92], "900 K": [-315, -307, 183, 129]}, "conductivity_over_relaxation_time_1e18_per_ohm_m_s": {"300 K": [0.031, 0.31, 2.9, 22], "600 K": [0.049, 0.23, 2.3, 19], "900 K": [0.52, 0.47, 1.9, 16]}, "undoped_seebeck_coefficient_microvolt_per_K": {"300 K": -344, "600 K": -217, "900 K": -159}, "undoped_seebeck_coefficient_with_scattering_by_density_of_states_microvolt_per_K": {"300 K": -881, "600 K": -464, "900 K": -313}, "undoped_conductivity_over_relaxation_time_1e18_per_ohm_m_s": {"300 K": 0.0001, "600 K": 0.055, "900 K": 0.53}, "undoped_carriers_of_each_sign_per_cm3": {"300 K": 950000000000000.0, "600 K": 6.1e+17, "900 K": 7.1e+18}, "fermi_level_below_the_valence_band_top_eV": {"300 K": [-0.12, -0.06, 0.0, 0.1], "600 K": [-0.3, -0.19, -0.07, 0.08], "900 K": [-0.36, -0.32, -0.16, 0.04]}, "conductivity_mass_in_electron_masses": {"300 K": [0.9, 0.9, 0.96, 1.3], "600 K": [1.2, 1.2, 1.2, 1.5], "900 K": [1.5, 1.5, 1.5, 1.7]}, "seebeck_mass_in_electron_masses": {"300 K": [2.7, 2.7, 2.8, 2.9], "600 K": [2.8, 2.8, 2.8, 2.7], "900 K": [2.6, 2.6, 2.6, 2.4]}, "highest_power_factor_over_relaxation_time_1e10_W_per_m_K2_s": {"300 K": 19, "600 K": 38, "900 K": 46}, "doping_at_that_power_factor_per_cm3": {"300 K": 3e+20, "600 K": 7e+20, "900 K": 8e+20}, "seebeck_coefficient_at_that_power_factor_microvolt_per_K": {"300 K": 155, "600 K": 169, "900 K": 184}, "gap_of_these_bands_eV": 0.55}, "structure": {"cell": {"a": 9.093}, "sites": [["Zr", "12a", 0.375, 0, 0.25], ["Ni", "12b", 0.875, 0, 0.25], ["Sb", "16c", 0.0812, 0.0812, 0.0812]], "relaxed_in": "r²SCAN", "starting_structure": "a measured one from the Crystallography Open Database"}, "ground_state": {"method": "r²SCAN", "program": "dft", "energy_above_hull_meV_per_atom": 16, "magnetic_order": "none"}, "notes_on_the_results": {"notes": ["The bands are r²SCAN's, corrected by a fit to HSE06's own levels at 34 k-points. Near the edges the fit misses a point that is left out of it by about 5 meV, on average.", "The bands have a gap of 0.55 eV, against a gap of 0.50 eV in r²SCAN with spin–orbit coupling.", "Within 0.3 eV of their top, the valence bands have maxima at a point near k = (0.37, 0, 0) (6 valleys) and at a point near k = (0.37, 0.07, 0) (6 valleys, 0.12 eV lower). Here k is in the reciprocal axes of the conventional cell. Valleys with a barrier of under 15 meV between them count as one.", "The undoped crystal's own electrons and holes change the coefficient by 10 μV/K or more up to 10¹⁹ per cm³ at 600 K and up to 10²⁰ at 900 K, and the second set's often at heavier doping and lower temperature too. Those values, of which some even have their sign reversed, hang on the gap, and on giving electrons and holes the same relaxation time.", "The remaining notes are on the crystal's structure and ground state.", "Without spin–orbit coupling, a narrow gap in r²SCAN of a compound of Sb, Te, Hg or Tl can be too wide as well as too narrow."]}, "run_times": {"this_property": ["r²SCAN+SOC single point with band energies, 6 runs (20 atoms, 4×4×4 k-mesh): from 32 s (bands at 4 k-points) to 2.6 min (bands at 39 k-points) on 16 vCPUs (Intel Xeon), summing to 8.8 min.", "Gaussian-process model of a hybrid's correction to the bands, 3 runs: 1 to 2 s each on 4 vCPUs, summing to 4 s.", "HSE06+SOC single point with band energies, 5 runs (20 atoms, 3×3×3 k-mesh, bands at 6 k-points, light settings): 12 to 17 min each on 16 vCPUs (Intel Xeon), summing to 71 min.", "BoltzTraP2, band interpolation and Boltzmann transport (20 atoms, 34 bands, 84 irreducible k-points): 5 s on 4 vCPUs (AMD EPYC).", "BoltzTraP2, band interpolation and search for valleys (20 atoms, 34 bands, 84 irreducible k-points): 2 s on 4 vCPUs (AMD EPYC).", "Together these used 21 vCPU-hours."]}}